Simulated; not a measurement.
{"fragment": "AlCpCl", "formula": "AlC5H5Cl", "abbreviations": {"Cp": "cyclopentadienyl, C5H5"}, "face": "RuAl(110)", "about": "Part of a network of reactions for the thermal atomic layer deposition of RuAl on itself. The slab was cut from the crystal at rev-vdW-DF2's lattice (a = 2.993 Å), and is 6.3 Å thick, with its lowest 50% of atoms held and Al and Ru outermost. In rev-vdW-DF2 its surface energy is 42% above that of the lowest face that was tried, (100), at chemical potentials midway between those of the film's equilibria with its two neighbouring solids. In rev-vdW-DF2's tests of this slab with Cl, CO and an adatom, a finer k-mesh than the energies' moved an energy of adsorption by up to 0.007 eV (0.4%), a wider cell (where the site was the same) by 0.01 eV (0.6%), and more held layers by 0.05 eV (2.7%), where the percentages are of those energies' mean size. The clean slab has no moment in rev-vdW-DF2, but r²SCAN+rVV10 has a magnetic state that is 1 meV an atom lower, which isn't used.", "method": "Plane-wave PAW DFT. rev-vdW-DF2 made the structures and vibrations, from starts that learned potentials proposed, and r²SCAN+rVV10, optB88-vdW and RPBE are single points on those structures. optB88-vdW is close kin to rev-vdW-DF2, so their agreement shows little, and RPBE has no dispersion, so it binds large fragments too weakly. A star marks what is adsorbed. Each fragment is alone in its cell on a clean face, where a film that grows is crowded and rough. Energies are electronic, with no zero-point energy unless they say so. The slab is Al32Ru32, with its lowest 32 atoms held, in a cell of 1.01 nm² by 22.5 Å, with a dipole correction. Its k-mesh is 2×2 shifted for structures and 3×3 for energies, which are extrapolated from a Gaussian smearing of 0.2 eV. Each energy had a search for lower electronic states. rev-vdW-DF2's also tested for a magnet, and the other methods have spin only where it found one. Free molecules and solids were relaxed in rev-vdW-DF2 too, in cells and meshes of their own, and each method has one cutoff for them and the slab. Atoms count as bonded within 1.22 times the sum of their covalent radii plus 0.1 Å, and hollows of different stacking aren't told apart. Wavenumbers are with the slab held still, so by the reduced mass the stretch of a bond to one of its atoms is too low, by up to about half where that atom is much the lighter.", "search": "The learned potential PET-MAD relaxed 112 starts, which were made by docking it at random sites. It then tried 96 changes to the lowest. Another learned potential relaxed 144 more starts. DFT relaxed 5 of the proposed structures.", "known_errors": ["Against 9 binding energies of H, O and small molecules on Ru, Rh and Ir, derived from measurements, the mean absolute error was 0.33 eV (29% of the mean size) in rev-vdW-DF2, 0.49 (43%) in r²SCAN+rVV10, 0.33 (29%) in optB88-vdW and 0.29 (25%) in RPBE. In rev-vdW-DF2, all of them were too strong. RPBE's error is mostly that of NH₃ and two alkanes, which it binds too weakly or not at all. In rev-vdW-DF2, 7 differences between them of over 0.2 eV (0.61 on average) were 25% off, and 100% had the right sign. So rev-vdW-DF2 missed our pass mark (0.2 eV and 25%, with differences under 50% off and 85% right in sign). Trends between faces are barely tested. No measured case had a halogen, a precursor or a large ligand, or was on Mo or a compound.", "In all 26 whole reactions that were checked against tabulated enthalpies (of metal halides, carbonyls and RuO₄), all four methods put the way from the gaseous precursor to the film too far uphill, by a mean 1.6 to 1.9 eV a molecule (47% to 57% of the mean size). Their spread doesn't show this error, and how it's shared among the steps is unknown.", "A random 75 early fragments were searched again, about three times as hard and from another seed. In rev-vdW-DF2 that found a state over 0.1 eV lower (3% of a mean formation energy) in 6 of them, by at most 0.8 eV. The larger ones among them had had about 50 to 65 starts on PET-MAD, where later ones have 112."], "first_starts_that_became_something_else_on_PET-MAD": {"Al(Cp)* + Cl*": 48, "AlCl* + (Cp)*": 4, "Al* + (Cp)* + Cl*": 1, "Al(cyclo[CCHCHCHCH])Cl* + H*": 1}, "formation_energy_eV": {"reaction": "Al(solid) + 5 CH4(g) + HCl(g) → AlCpCl* + 8 H2(g)", "rev-vdW-DF2": 1.91, "r²SCAN+rVV10": 2.42, "optB88-vdW": 1.9, "RPBE": 4.09, "range": "2.19 eV, 85% of their mean size (0.52 eV without RPBE)", "signs": "agree"}, "in_rev-vdW-DF2": {"bonded": "Al to 2 Al and 2 Ru; C to 1 Ru (×4); C to 1 Al", "bonds_to_the_slab_Å": {"Al1–Ru(s)": [2.51, 2.51], "Al1–Al(s)": [2.61, 3.02], "C2–Ru(s)": [2.23], "C4–Ru(s)": [2.29], "C6–Al(s)": [2.37], "C8–Ru(s)": [2.29], "C10–Ru(s)": [2.23]}, "own_bonds_Å": {"C2–C4": 1.43, "Al1–C6": 2.16, "C4–C6": 1.52, "C6–C8": 1.52, "C2–C10": 1.48, "C8–C10": 1.43, "Al1–Cl12": 2.14}, "bader_charge_e": 0.08, "bader_charges_e": {"Al1": 1.94, "C2": -0.14, "C4": -0.16, "C6": -0.68, "C8": -0.16, "C10": -0.14, "Cl12": -0.82}, "work_function_eV": {"clean": 4.91, "with_it": 4.94}, "d_band_centre_of_the_bonded_atoms_when_clean_eV": -0.83, "largest_move_of_a_slab_atom_Å": 0.15, "wavenumbers_cm-1": "41 69 127 128 145 184 201 228 263 308 364 491 532 550 727 731 778 793 835 889 913 944 951 966 1030 1038 1141 1215 1289 1308 1352 2857 3066 3071 3079 3086", "poses_and_their_eV_above_it_on_the_structures_mesh": [["Al to 2 Al and 2 Ru; C to 1 Ru (×4); C to 1 Al", 0.0], ["Al to 1 Al and 2 Ru; C to 1 Ru (×4); Cl to 1 Ru", 0.01]], "structure_Å": "Al1 0.00 0.00 1.87; C2 -4.01 1.92 2.18; H3 -5.00 1.93 2.63; C4 -3.16 0.77 2.18; H5 -3.48 -0.18 2.62; C6 -1.72 1.21 2.37; H7 -1.42 1.00 3.42; C8 -1.78 2.72 2.18; H9 -1.00 3.34 2.63; C10 -3.15 3.13 2.18; H11 -3.50 4.06 2.63; Cl12 0.85 -0.60 3.74; Al(s) -1.50 1.06 0.02; Al(s) 1.94 -1.37 0.01; Ru(s) -0.65 -1.48 -0.05; Ru(s) 1.18 1.11 -0.05; Ru(s) -4.10 1.09 0.11; Ru(s) -2.39 3.50 0.12"}, "doubts": ["Some of these results are doubtful; see the notes after them."], "notes_on_the_results": {"doubts": ["It has a ring that lies on the slab, and holds its Al by only one carbon, so it's well on the way to splitting.", "In DFT 1 of its 5 starts didn't stay whole, and the lowest of those became AlCl* + (Cp)*, so this minimum may be a high and short-lived one, whose energy is no guide to how strongly the face binds it."]}, "run_times": ["a search for a fragment's poses with the learned potential PET-MAD (76 atoms): 640 s on 16 vCPUs (AMD EPYC).", "relaxations with a learned potential, and not DFT (76 atoms): 29 s on one shared H100.", "rev-vdW-DF2 relaxation of a slab, 6 runs (64 to 76 atoms): 22 to 436 s each on 16 vCPUs (AMD EPYC, Intel Xeon).", "rev-vdW-DF2 single point on a slab, with a search for lower electronic states, 4 runs (64 to 76 atoms): 40 to 566 s each on 16 vCPUs (AMD EPYC, Intel Xeon).", "r²SCAN+rVV10 single point on a slab, with a search for lower electronic states, 2 runs (64 to 76 atoms): 60 to 161 s each on 16 vCPUs (AMD EPYC, Intel Xeon).", "optB88-vdW single point on a slab, with a search for lower electronic states, 2 runs (64 to 76 atoms): 27 to 61 s each on 16 vCPUs (AMD EPYC, Intel Xeon).", "RPBE single point on a slab, with a search for lower electronic states, 2 runs (64 to 76 atoms): 22 to 27 s each on 16 vCPUs (AMD EPYC, Intel Xeon).", "rev-vdW-DF2 force constants of an adsorbate by finite differences in the DFT code, 2 runs (76 atoms): 367 to 517 s each on 16 vCPUs (AMD EPYC, Intel Xeon)."]}